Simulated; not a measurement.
{"formula": "Mg4Ag5Ga2", "space_group": "P2/m", "property": "Bader charges", "method": {"name": "r²SCAN, with Bader's analysis of the density", "program": "our DFT code", "known_error": "In our tests on over 100 crystals, our DFT code's and VASP's mean charges of an element differed by 0.01 e in the median, and by about 0.3 e at most, in perchlorates, where our DFT code's match a calculation with all the electrons."}, "notes": ["Sites are numbered by element in the order of the structure's list, and are given only where an element's atoms differ by 0.05 e or more.", "A Bader charge is not an oxidation state: in a salt it's usually smaller, and in an alloy it also counts how the atoms share the space.", "Our own script averages the atoms' charges, and gives any maximum of the density on a bond between two like atoms of a non-metal or metalloid to those atoms.", "Electrons between the atoms, as in an electride, count as an atom's unless the density has a maximum there."], "values": {"mean_charges_e": {"Mg": 1.55, "Ag": -0.92, "Ga": -0.81}, "charges_of_unlike_sites_e": {"Ag1": -0.68, "Ag2": -0.98, "Ag3": -0.97}, "mean_basin_volumes_Å3": {"Mg": 6.4, "Ag": 25.6, "Ga": 23.0}}, "structure": {"cell": {"a": 7.15, "b": 3.075, "c": 9.109, "beta": 93.86}, "sites": [["Mg", "2m", 0.2163, 0, 0.566], ["Mg", "2m", 0.3253, 0, 0.109], ["Ag", "1b", 0, 0.5, 0], ["Ag", "2n", 0.0687, 0.5, 0.3084], ["Ag", "2n", 0.3146, 0.5, 0.8374], ["Ga", "2n", 0.4381, 0.5, 0.366]], "relaxed_in": "r²SCAN", "starting_structure": "a calculated one from the Alexandria database"}, "ground_state": {"method": "r²SCAN", "program": "our DFT code", "energy_above_hull_meV_per_atom": 50, "magnetic_order": "none"}, "run_times": {"this_property": ["Our DFT code, r²SCAN single point with Bader charges (11 atoms, 440 k-points): 10 s on 16 vCPUs (AMD EPYC)."]}}